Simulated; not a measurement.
{"material": "amorphous Ga₀.₈Sc₀.₂O₁.₀₉N₀.₂₇ on GaN", "family": "amorphous insulators on GaN and silicon carbide", "design": {"channel": "GaN", "host": "Ga", "guest": "Sc", "share": 0.2, "nitrogen": 0.2}, "what": "one periodic stack of amorphous Ga₀.₈Sc₀.₂O₁.₀₉N₀.₂₇ and GaN(0001), with two interfaces", "formula": "Ga164Sc11H18N137O66", "method": "Quenched from the melt with the learned potential PET-MAD, and partly relaxed in r²SCAN with the channel's inner planes held. The barriers use this stack's line-up, HSE06 edges for the channel, and dielectric-dependent PBE0 edges for the vibrating glass. The channel is two mirrored halves, whose backs are capped with hydrogen and face each other across a gap.", "check_against_measurements": {"summary": "Barriers for holes were compared with 18 photoemission values from three groups, mostly of simple oxides on GaN. A change of insulator within one group's values was 0.63 eV off, against 1.03 eV for predicting no change, but among the metal oxides alone it was hardly better than predicting no change. Barriers for electrons failed the same check (1.6 eV off, no better than no change), and oxynitrides, the interface's own dipole and the other properties are unchecked.", "properties": {"barrier for holes": {"bar": "missed, with an error in a change of 0.63 eV, where 0.5 was allowed and predicting no change gives 1.03", "least_change_taken_as_resolved": "0.65 eV"}}, "failed": {"barrier for electrons": "an error in a change of 1.63 eV, against a bar of 0.50 and 1.60 for predicting no change"}}, "known_limit": "Against 12 measured cases on GaN and SiC, ten of this method's conduction edges were within about 0.8 eV, as often high as low. MgO's was about 3 eV too low, and that of an oxide of Al and Ti 1.5 eV too high. So a change in the barrier for electrons between insulators was no better than predicting none.", "caveats": ["By our own rule, a cell is partly crystallised if its cations' strongest Bragg peak is over half a perfect crystal's. Glassy ones have 0.15 to 0.4 of it, and some lie between.", "The hybrid's gaps of these glasses can miss those of real films by about 2 eV either way. Silica's is 9.9 eV against a measured 8.9 (Afanas'ev and Stesmans, 2000), and MgO's barriers on GaN are 2.3 eV for holes and 0.1 for electrons, against a measured 1.2 and 2.8 (Supardan and colleagues, 2019)."], "against_photoemission": "This very pair wasn't compared. In the check's Ga₂O₃ on GaN, the insulator's conduction edge over the channel's valence edge is 0.38 eV below one group's measured value, and the barrier for holes is within 0.1 eV of one group's measured value. Nitrogen moves the valence edge, and this design may miss by another amount.", "quench_ps": 13.8, "partly_crystallised": false, "strongest_bragg_peak_of_the_cations": 0.235, "barriers_ev": {"electrons": 0.134, "holes": 0.804}, "r2scan_gap_at_one_k_point_ev": 1.827, "largest_force_left_ev_angstrom": 0.051, "structure_from_learned_potential": {"lattice_angstrom": [[9.567, 5.524, 0.0], [-9.567, 5.524, 0.0], [0.0, 0.0, 48.1]], "sites_fractional": [["Ga", 0.9998, 0.4961, 0.5813], ["Ga", 0.1647, 0.8301, 0.5815], ["Ga", 0.9971, 0.996, 0.5805], ["Ga", 0.1625, 0.3307, 0.5851], ["Ga", 0.3317, 0.6626, 0.5849], ["Ga", 0.3326, 0.1663, 0.5819], ["Ga", 0.4975, 0.4961, 0.5851], ["Ga", 0.6612, 0.8284, 0.5852], ["Ga", 0.4949, 0.9981, 0.5833], ["Ga", 0.669, 0.3323, 0.5853], ["Ga", 0.8268, 0.6591, 0.5818], ["Ga", 0.834, 0.1631, 0.5839], ["N", 0.1678, 0.6656, 0.5699], ["N", 0.3307, 0.9985, 0.5695], ["N", 0.1649, 0.1655, 0.5698], ["N", 0.3308, 0.4953, 0.5707], ["N", 0.496, 0.8315, 0.5707], ["N", 0.5026, 0.3322, 0.5705], ["N", 0.6616, 0.6636, 0.5705], ["N", 0.8275, 0.9934, 0.5699], ["N", 0.6648, 0.164, 0.5711], ["N", 0.8321, 0.4965, 0.5693], ["N", 0.9958, 0.8272, 0.5695], ["N", 0.9987, 0.3276, 0.569], ["Ga", 0.1676, 0.6663, 0.5293], ["Ga", 0.3336, 0.0001, 0.529], ["Ga", 0.1668, 0.1677, 0.5292], ["Ga", 0.3329, 0.4991, 0.5302], ["Ga", 0.4994, 0.8328, 0.53], ["Ga", 0.5014, 0.3342, 0.5299], ["Ga", 0.6653, 0.6665, 0.5298], ["Ga", 0.8315, 0.999, 0.5294], ["Ga", 0.6668, 0.1669, 0.5301], ["Ga", 0.8328, 0.499, 0.5291], ["Ga", 0.9993, 0.8322, 0.5288], ["Ga", 0.0003, 0.3319, 0.5292], ["N", 0.0, 0.5, 0.516], ["N", 0.1667, 0.8333, 0.516], ["N", 0.0, 0.0, 0.516], ["N", 0.1667, 0.3333, 0.516], ["N", 0.3333, 0.6667, 0.516], ["N", 0.3333, 0.1667, 0.516], ["N", 0.5, 0.5, 0.516], ["N", 0.6667, 0.8333, 0.516], ["N", 0.5, 0.0, 0.516], ["N", 0.6667, 0.3333, 0.516], ["N", 0.8333, 0.6667, 0.516], ["N", 0.8333, 0.1667, 0.516], ["Ga", 0.0, 0.5, 0.4753], ["Ga", 0.1667, 0.8333, 0.4753], ["Ga", 0.0, 0.0, 0.4753], ["Ga", 0.1667, 0.3333, 0.4753], ["Ga", 0.3333, 0.6667, 0.4753], ["Ga", 0.3333, 0.1667, 0.4753], ["Ga", 0.5, 0.5, 0.4753], ["Ga", 0.6667, 0.8333, 0.4753], ["Ga", 0.5, 0.0, 0.4753], ["Ga", 0.6667, 0.3333, 0.4753], ["Ga", 0.8333, 0.6667, 0.4753], ["Ga", 0.8333, 0.1667, 0.4753], ["N", 0.1667, 0.6667, 0.462], ["N", 0.3333, 1.0, 0.462], ["N", 0.1667, 0.1667, 0.462], ["N", 0.3333, 0.5, 0.462], ["N", 0.5, 0.8333, 0.462], ["N", 0.5, 0.3333, 0.462], ["N", 0.6667, 0.6667, 0.462], ["N", 0.8333, 1.0, 0.462], ["N", 0.6667, 0.1667, 0.462], ["N", 0.8333, 0.5, 0.462], ["N", 0.0, 0.8333, 0.462], ["N", 1.0, 0.3333, 0.462], ["Ga", 0.1667, 0.6667, 0.4213], ["Ga", 0.3333, 1.0, 0.4213], ["Ga", 0.1667, 0.1667, 0.4213], ["Ga", 0.3333, 0.5, 0.4213], ["Ga", 0.5, 0.8333, 0.4213], ["Ga", 0.5, 0.3333, 0.4213], ["Ga", 0.6667, 0.6667, 0.4213], ["Ga", 0.8333, 1.0, 0.4213], ["Ga", 0.6667, 0.1667, 0.4213], ["Ga", 0.8333, 0.5, 0.4213], ["Ga", 0.0, 0.8333, 0.4213], ["Ga", 1.0, 0.3333, 0.4213], ["N", 0.0, 0.5, 0.408], ["N", 0.1667, 0.8333, 0.408], ["N", 0.0, 0.0, 0.408], ["N", 0.1667, 0.3333, 0.408], ["N", 0.3333, 0.6667, 0.408], ["N", 0.3333, 0.1667, 0.408], ["N", 0.5, 0.5, 0.408], ["N", 0.6667, 0.8333, 0.408], ["N", 0.5, 0.0, 0.408], ["N", 0.6667, 0.3333, 0.408], ["N", 0.8333, 0.6667, 0.408], ["N", 0.8333, 0.1667, 0.408], ["Ga", 0.0, 0.5, 0.3673], ["Ga", 0.1667, 0.8333, 0.3673], ["Ga", 0.0, 0.0, 0.3673], ["Ga", 0.1667, 0.3333, 0.3673], ["Ga", 0.3333, 0.6667, 0.3673], ["Ga", 0.3333, 0.1667, 0.3673], ["Ga", 0.5, 0.5, 0.3673], ["Ga", 0.6667, 0.8333, 0.3673], ["Ga", 0.5, 0.0, 0.3673], ["Ga", 0.6667, 0.3333, 0.3673], ["Ga", 0.8333, 0.6667, 0.3673], ["Ga", 0.8333, 0.1667, 0.3673], ["N", 0.1667, 0.6667, 0.354], ["N", 0.3333, 1.0, 0.354], ["N", 0.1667, 0.1667, 0.354], ["N", 0.3333, 0.5, 0.354], ["N", 0.5, 0.8333, 0.354], ["N", 0.5, 0.3333, 0.354], ["N", 0.6667, 0.6667, 0.354], ["N", 0.8333, 1.0, 0.354], ["N", 0.6667, 0.1667, 0.354], ["N", 0.8333, 0.5, 0.354], ["N", 0.0, 0.8333, 0.354], ["N", 1.0, 0.3333, 0.354], ["H", 0.3333, 1.0, 0.3328], ["H", 0.1667, 0.1667, 0.3328], ["H", 0.3333, 0.5, 0.3328], ["H", 0.5, 0.8333, 0.3328], ["H", 0.6667, 0.6667, 0.3328], ["H", 0.6667, 0.1667, 0.3328], ["H", 0.8333, 0.5, 0.3328], ["H", 0.0, 0.8333, 0.3328], ["H", 1.0, 0.3333, 0.3328], ["Ga", 0.9993, 0.4905, 0.9944], ["Ga", 0.1649, 0.8292, 0.0006], ["Ga", 0.0084, 0.0049, 0.0002], ["Ga", 0.1729, 0.3346, 0.0016], ["Ga", 0.3362, 0.6719, 0.0009], ["Ga", 0.3377, 0.1693, 0.0011], ["Ga", 0.5002, 0.5017, 0.9973], ["Ga", 0.6743, 0.8336, 0.0008], ["Ga", 0.5021, 0.0003, 0.0075], ["Ga", 0.6691, 0.3384, 0.9978], ["Ga", 0.8405, 0.6699, 0.9987], ["Ga", 0.8343, 0.1633, 0.9998], ["N", 0.1618, 0.6593, 0.0119], ["N", 0.3337, 0.9986, 0.0139], ["N", 0.1733, 0.1695, 0.0148], ["N", 0.3388, 0.5063, 0.0136], ["N", 0.5068, 0.8359, 0.0144], ["N", 0.5044, 0.3367, 0.0125], ["N", 0.6681, 0.6642, 0.0132], ["N", 0.838, 0.0015, 0.0138], ["N", 0.6681, 0.171, 0.0129], ["N", 0.8393, 0.4989, 0.0114], ["N", 0.0034, 0.8344, 0.0143], ["N", 0.001, 0.331, 0.0123], ["Ga", 0.1645, 0.6643, 0.0532], ["Ga", 0.3314, 0.9997, 0.0549], ["Ga", 0.1668, 0.1666, 0.0546], ["Ga", 0.3351, 0.5008, 0.0539], ["Ga", 0.5011, 0.8319, 0.0551], ["Ga", 0.5014, 0.3349, 0.0534], ["Ga", 0.6668, 0.6654, 0.0534], ["Ga", 0.8344, 0.0003, 0.054], ["Ga", 0.669, 0.1699, 0.0544], ["Ga", 0.8353, 0.5005, 0.0525], ["Ga", 0.9995, 0.833, 0.0541], ["Ga", 0.0004, 0.3343, 0.0532], ["N", 0.0, 0.5, 0.0673], ["N", 0.1667, 0.8333, 0.0673], ["N", 0.0, 0.0, 0.0673], ["N", 0.1667, 0.3333, 0.0673], ["N", 0.3333, 0.6667, 0.0673], ["N", 0.3333, 0.1667, 0.0673], ["N", 0.5, 0.5, 0.0673], ["N", 0.6667, 0.8333, 0.0673], ["N", 0.5, 0.0, 0.0673], ["N", 0.6667, 0.3333, 0.0673], ["N", 0.8333, 0.6667, 0.0673], ["N", 0.8333, 0.1667, 0.0673], ["Ga", 0.0, 0.5, 0.108], ["Ga", 0.1667, 0.8333, 0.108], ["Ga", 0.0, 0.0, 0.108], ["Ga", 0.1667, 0.3333, 0.108], ["Ga", 0.3333, 0.6667, 0.108], ["Ga", 0.3333, 0.1667, 0.108], ["Ga", 0.5, 0.5, 0.108], ["Ga", 0.6667, 0.8333, 0.108], ["Ga", 0.5, 0.0, 0.108], ["Ga", 0.6667, 0.3333, 0.108], ["Ga", 0.8333, 0.6667, 0.108], ["Ga", 0.8333, 0.1667, 0.108], ["N", 0.1667, 0.6667, 0.1213], ["N", 0.3333, 1.0, 0.1213], ["N", 0.1667, 0.1667, 0.1213], ["N", 0.3333, 0.5, 0.1213], ["N", 0.5, 0.8333, 0.1213], ["N", 0.5, 0.3333, 0.1213], ["N", 0.6667, 0.6667, 0.1213], ["N", 0.8333, 1.0, 0.1213], ["N", 0.6667, 0.1667, 0.1213], ["N", 0.8333, 0.5, 0.1213], ["N", 0.0, 0.8333, 0.1213], ["N", 1.0, 0.3333, 0.1213], ["Ga", 0.1667, 0.6667, 0.162], ["Ga", 0.3333, 1.0, 0.162], ["Ga", 0.1667, 0.1667, 0.162], ["Ga", 0.3333, 0.5, 0.162], ["Ga", 0.5, 0.8333, 0.162], ["Ga", 0.5, 0.3333, 0.162], ["Ga", 0.6667, 0.6667, 0.162], ["Ga", 0.8333, 1.0, 0.162], ["Ga", 0.6667, 0.1667, 0.162], ["Ga", 0.8333, 0.5, 0.162], ["Ga", 0.0, 0.8333, 0.162], ["Ga", 1.0, 0.3333, 0.162], ["N", 0.0, 0.5, 0.1753], ["N", 0.1667, 0.8333, 0.1753], ["N", 0.0, 0.0, 0.1753], ["N", 0.1667, 0.3333, 0.1753], ["N", 0.3333, 0.6667, 0.1753], ["N", 0.3333, 0.1667, 0.1753], ["N", 0.5, 0.5, 0.1753], ["N", 0.6667, 0.8333, 0.1753], ["N", 0.5, 0.0, 0.1753], ["N", 0.6667, 0.3333, 0.1753], ["N", 0.8333, 0.6667, 0.1753], ["N", 0.8333, 0.1667, 0.1753], ["Ga", 0.0, 0.5, 0.216], ["Ga", 0.1667, 0.8333, 0.216], ["Ga", 0.0, 0.0, 0.216], ["Ga", 0.1667, 0.3333, 0.216], ["Ga", 0.3333, 0.6667, 0.216], ["Ga", 0.3333, 0.1667, 0.216], ["Ga", 0.5, 0.5, 0.216], ["Ga", 0.6667, 0.8333, 0.216], ["Ga", 0.5, 0.0, 0.216], ["Ga", 0.6667, 0.3333, 0.216], ["Ga", 0.8333, 0.6667, 0.216], ["Ga", 0.8333, 0.1667, 0.216], ["N", 0.1667, 0.6667, 0.2293], ["N", 0.3333, 1.0, 0.2293], ["N", 0.1667, 0.1667, 0.2293], ["N", 0.3333, 0.5, 0.2293], ["N", 0.5, 0.8333, 0.2293], ["N", 0.5, 0.3333, 0.2293], ["N", 0.6667, 0.6667, 0.2293], ["N", 0.8333, 1.0, 0.2293], ["N", 0.6667, 0.1667, 0.2293], ["N", 0.8333, 0.5, 0.2293], ["N", 0.0, 0.8333, 0.2293], ["N", 1.0, 0.3333, 0.2293], ["H", 0.3333, 1.0, 0.2505], ["H", 0.1667, 0.1667, 0.2505], ["H", 0.3333, 0.5, 0.2505], ["H", 0.5, 0.8333, 0.2505], ["H", 0.6667, 0.6667, 0.2505], ["H", 0.6667, 0.1667, 0.2505], ["H", 0.8333, 0.5, 0.2505], ["H", 0.0, 0.8333, 0.2505], ["H", 1.0, 0.3333, 0.2505], ["Sc", 0.9071, 0.1572, 0.7], ["O", 0.9816, 0.0716, 0.7302], ["O", 0.8677, 0.0365, 0.8255], ["O", 0.6301, 0.8241, 0.6234], ["O", 0.295, 0.2664, 0.6749], ["O", 0.2065, 0.0659, 0.9124], ["Ga", 0.1274, 0.7492, 0.788], ["Ga", 0.0288, 0.4579, 0.7107], ["O", 0.3268, 0.6422, 0.6231], ["Ga", 0.1677, 0.4975, 0.6424], ["O", 0.5387, 0.1319, 0.7476], ["O", 0.2661, 0.5607, 0.9216], ["O", 0.9892, 0.7856, 0.6694], ["O", 0.4745, 0.0019, 0.6231], ["Sc", 0.044, 0.3561, 0.7804], ["Ga", 0.8671, 0.8479, 0.9482], ["O", 0.7037, 0.3595, 0.6237], ["O", 0.9661, 0.7258, 0.7714], ["O", 0.0566, 0.3589, 0.8226], ["O", 0.7311, 0.1618, 0.9131], ["Ga", 0.3559, 0.1612, 0.6957], ["O", 0.2219, 0.8136, 0.9059], ["Ga", 0.2845, 0.9781, 0.8874], ["Ga", 0.3156, 0.0033, 0.6372], ["Sc", 0.4571, 0.6576, 0.9397], ["O", 0.7736, 0.4788, 0.672], ["Ga", 0.1757, 0.9954, 0.9494], ["O", 0.5374, 0.2729, 0.6976], ["N", 0.8974, 0.7697, 0.8273], ["O", 0.0962, 0.3271, 0.7055], ["O", 0.1058, 0.4918, 0.7464], ["N", 0.0219, 0.4737, 0.6699], ["O", 0.1465, 0.2715, 0.9136], ["Sc", 0.2634, 0.3177, 0.8704], ["O", 0.6273, 0.7354, 0.723], ["O", 0.4037, 0.6172, 0.768], ["Ga", 0.9239, 0.851, 0.793], ["O", 0.3549, 0.0907, 0.7859], ["N", 0.8442, 0.6774, 0.9596], ["Ga", 0.7165, 0.6604, 0.8369], ["Ga", 0.6778, 0.5349, 0.9465], ["N", 0.998, 0.4585, 0.9514], ["Ga", 0.1224, 0.3967, 0.9374], ["N", 0.0223, 0.0082, 0.9616], ["O", 0.5314, 0.8359, 0.67], ["O", 0.8318, 0.3057, 0.7198], ["Ga", 0.2608, 0.6405, 0.7617], ["O", 0.7238, 0.3719, 0.8932], ["Ga", 0.4514, 0.6366, 0.8438], ["O", 0.4228, 0.3562, 0.8974], ["O", 0.6298, 0.736, 0.8603], ["Ga", 0.9842, 0.8246, 0.6328], ["O", 0.3221, 0.5389, 0.6691], ["Ga", 0.3776, 0.4465, 0.7599], ["N", 0.1591, 0.3167, 0.6261], ["Ga", 0.9653, 0.6091, 0.6755], ["O", 0.0104, 0.4806, 0.6187], ["Ga", 0.7091, 0.3083, 0.6914], ["N", 0.4601, 0.0499, 0.8682], ["Ga", 0.3304, 0.3218, 0.6372], ["O", 0.4809, 0.3876, 0.7793], ["Sc", 0.3306, 0.3043, 0.9378], ["O", 0.3456, 0.2632, 0.8358], ["Ga", 0.0408, 0.0771, 0.9014], ["Sc", 0.7208, 0.9929, 0.9326], ["O", 0.743, 0.1847, 0.6704], ["O", 0.3572, 0.7232, 0.964], ["O", 0.1898, 0.3019, 0.7667], ["O", 0.6251, 0.3024, 0.804], ["Ga", 0.9933, 0.1411, 0.6364], ["O", 0.1829, 0.8419, 0.9622], ["Ga", 0.8562, 0.3347, 0.6392], ["Ga", 0.8258, 0.4394, 0.8572], ["O", 0.6793, 0.6067, 0.9083], ["O", 0.8277, 0.663, 0.6211], ["O", 0.3505, 0.7216, 0.8353], ["Ga", 0.7122, 0.2041, 0.8127], ["Sc", 0.0552, 0.9568, 0.6957], ["O", 0.1378, 0.5845, 0.7952], ["Ga", 0.3322, 0.0004, 0.7514], ["N", 0.2069, 0.8625, 0.8184], ["O", 0.9683, 0.0613, 0.6726], ["Ga", 0.7198, 0.1537, 0.7456], ["N", 0.7179, 0.0084, 0.724], ["Ga", 0.1615, 0.5506, 0.835], ["O", 0.3368, 0.1581, 0.9625], ["Ga", 0.5872, 0.8535, 0.7045], ["Sc", 0.2195, 0.0637, 0.8194], ["Ga", 0.52, 0.3914, 0.8204], ["O", 0.2808, 0.492, 0.8566], ["O", 0.2639, 0.0023, 0.6734], ["O", 0.0034, 0.6201, 0.7139], ["Ga", 0.6721, 0.5117, 0.6429], ["O", 0.0168, 0.5852, 0.8514], ["Sc", 0.4156, 0.9247, 0.8321], ["Ga", 0.6063, 0.4463, 0.8862], ["N", 0.7906, 0.2502, 0.8498], ["Ga", 0.7011, 0.7801, 0.8954], ["O", 0.9089, 0.8207, 0.7221], ["O", 0.2066, 0.3448, 0.9643], ["O", 0.7966, 0.1529, 0.9623], ["Ga", 0.9383, 0.199, 0.8445], ["N", 0.4962, 0.4954, 0.957], ["O", 0.1586, 0.8515, 0.6203], ["O", 0.3335, 0.1655, 0.6209], ["Ga", 0.6039, 0.5645, 0.7088], ["O", 0.2665, 0.8118, 0.7583], ["N", 0.8367, 0.1573, 0.6235], ["Ga", 0.762, 0.0095, 0.7957], ["O", 0.0822, 0.024, 0.7869], ["N", 0.6742, 0.4782, 0.8488], ["O", 0.6131, 0.6037, 0.6712], ["Ga", 0.2782, 0.4019, 0.6945], ["Ga", 0.6427, 0.1737, 0.8808], ["O", 0.6829, 0.3591, 0.9579], ["O", 0.0588, 0.167, 0.8665], ["O", 0.1459, 0.9574, 0.8616], ["Ga", 0.1365, 0.1236, 0.753], ["Ga", 0.4908, 0.6521, 0.6459], ["O", 0.4126, 0.4459, 0.7217], ["Sc", 0.1906, 0.6934, 0.9363], ["O", 0.6852, 0.8405, 0.9623], ["N", 0.86, 0.9329, 0.9119], ["N", 0.4986, 0.4877, 0.6251], ["Ga", 0.0547, 0.78, 0.8444], ["O", 0.7841, 0.8751, 0.776], ["O", 0.5948, 0.0042, 0.8093], ["N", 0.8214, 0.1976, 0.7799], ["O", 0.9913, 0.9849, 0.6195], ["Ga", 0.888, 0.6543, 0.7361], ["Sc", 0.6377, 0.9992, 0.6424], ["O", 0.5366, 0.5749, 0.8188], ["O", 0.5697, 0.8136, 0.9129], ["Ga", 0.518, 0.2484, 0.7724], ["Ga", 0.8075, 0.3083, 0.9416], ["O", 0.7076, 0.5219, 0.732], ["Ga", 0.8013, 0.8951, 0.7372], ["N", 0.2382, 0.0668, 0.7281]]}, "structure_after_r2scan": {"lattice_angstrom": [[9.567, 5.524, 0.0], [-9.567, 5.524, 0.0], [0.0, 0.0, 48.1]], "sites_fractional": [["Ga", 0.9967, 0.4947, 0.5832], ["Ga", 0.1629, 0.8306, 0.5821], ["Ga", 0.9958, 0.9976, 0.5806], ["Ga", 0.1617, 0.3324, 0.5856], ["Ga", 0.3306, 0.6628, 0.5842], ["Ga", 0.3297, 0.1657, 0.5822], ["Ga", 0.496, 0.494, 0.5847], ["Ga", 0.6592, 0.8271, 0.5847], ["Ga", 0.4925, 0.9987, 0.5828], ["Ga", 0.6645, 0.3322, 0.5842], ["Ga", 0.8267, 0.6607, 0.5819], ["Ga", 0.8301, 0.1607, 0.583], ["N", 0.1639, 0.664, 0.5707], ["N", 0.328, 0.9982, 0.5695], ["N", 0.1634, 0.1666, 0.5699], ["N", 0.3301, 0.4955, 0.5705], ["N", 0.4953, 0.8323, 0.5706], ["N", 0.4988, 0.3303, 0.5699], ["N", 0.6604, 0.6629, 0.5704], ["N", 0.8254, 0.9917, 0.5696], ["N", 0.6624, 0.1642, 0.5706], ["N", 0.8315, 0.4972, 0.5697], ["N", 0.9952, 0.8288, 0.5695], ["N", 0.9971, 0.3287, 0.5695], ["Ga", 0.1666, 0.6658, 0.5297], ["Ga", 0.3331, 0.0002, 0.529], ["Ga", 0.1667, 0.1681, 0.5293], ["Ga", 0.3327, 0.4988, 0.53], ["Ga", 0.4994, 0.833, 0.5298], ["Ga", 0.5006, 0.3337, 0.5295], ["Ga", 0.6652, 0.6663, 0.5297], ["Ga", 0.8313, 0.9987, 0.5292], ["Ga", 0.6663, 0.1669, 0.5297], ["Ga", 0.8333, 0.4993, 0.5293], ["Ga", 0.9993, 0.8325, 0.5289], ["Ga", 0.0004, 0.3327, 0.5295], ["N", 0.0, 0.5, 0.516], ["N", 0.1667, 0.8333, 0.516], ["N", 0.0, 0.0, 0.516], ["N", 0.1667, 0.3333, 0.516], ["N", 0.3333, 0.6667, 0.516], ["N", 0.3333, 0.1667, 0.516], ["N", 0.5, 0.5, 0.516], ["N", 0.6667, 0.8333, 0.516], ["N", 0.5, 0.0, 0.516], ["N", 0.6667, 0.3333, 0.516], ["N", 0.8333, 0.6667, 0.516], ["N", 0.8333, 0.1667, 0.516], ["Ga", 0.0, 0.5, 0.4753], ["Ga", 0.1667, 0.8333, 0.4753], ["Ga", 0.0, 0.0, 0.4753], ["Ga", 0.1667, 0.3333, 0.4753], ["Ga", 0.3333, 0.6667, 0.4753], ["Ga", 0.3333, 0.1667, 0.4753], ["Ga", 0.5, 0.5, 0.4753], ["Ga", 0.6667, 0.8333, 0.4753], ["Ga", 0.5, 0.0, 0.4753], ["Ga", 0.6667, 0.3333, 0.4753], ["Ga", 0.8333, 0.6667, 0.4753], ["Ga", 0.8333, 0.1667, 0.4753], ["N", 0.1667, 0.6667, 0.462], ["N", 0.3333, 1.0, 0.462], ["N", 0.1667, 0.1667, 0.462], ["N", 0.3333, 0.5, 0.462], ["N", 0.5, 0.8333, 0.462], ["N", 0.5, 0.3333, 0.462], ["N", 0.6667, 0.6667, 0.462], ["N", 0.8333, 1.0, 0.462], ["N", 0.6667, 0.1667, 0.462], ["N", 0.8333, 0.5, 0.462], ["N", 0.0, 0.8333, 0.462], ["N", 1.0, 0.3333, 0.462], ["Ga", 0.1667, 0.6667, 0.4213], ["Ga", 0.3333, 1.0, 0.4213], ["Ga", 0.1667, 0.1667, 0.4213], ["Ga", 0.3333, 0.5, 0.4213], ["Ga", 0.5, 0.8333, 0.4213], ["Ga", 0.5, 0.3333, 0.4213], ["Ga", 0.6667, 0.6667, 0.4213], ["Ga", 0.8333, 1.0, 0.4213], ["Ga", 0.6667, 0.1667, 0.4213], ["Ga", 0.8333, 0.5, 0.4213], ["Ga", 0.0, 0.8333, 0.4213], ["Ga", 1.0, 0.3333, 0.4213], ["N", 0.0, 0.5, 0.408], ["N", 0.1667, 0.8333, 0.408], ["N", 0.0, 0.0, 0.408], ["N", 0.1667, 0.3333, 0.408], ["N", 0.3333, 0.6667, 0.408], ["N", 0.3333, 0.1667, 0.408], ["N", 0.5, 0.5, 0.408], ["N", 0.6667, 0.8333, 0.408], ["N", 0.5, 0.0, 0.408], ["N", 0.6667, 0.3333, 0.408], ["N", 0.8333, 0.6667, 0.408], ["N", 0.8333, 0.1667, 0.408], ["Ga", 0.0, 0.5, 0.3673], ["Ga", 0.1667, 0.8333, 0.3673], ["Ga", 0.0, 0.0, 0.3673], ["Ga", 0.1667, 0.3333, 0.3673], ["Ga", 0.3333, 0.6667, 0.3673], ["Ga", 0.3333, 0.1667, 0.3673], ["Ga", 0.5, 0.5, 0.3673], ["Ga", 0.6667, 0.8333, 0.3673], ["Ga", 0.5, 0.0, 0.3673], ["Ga", 0.6667, 0.3333, 0.3673], ["Ga", 0.8333, 0.6667, 0.3673], ["Ga", 0.8333, 0.1667, 0.3673], ["N", 0.1667, 0.6667, 0.354], ["N", 0.3333, 1.0, 0.354], ["N", 0.1667, 0.1667, 0.354], ["N", 0.3333, 0.5, 0.354], ["N", 0.5, 0.8333, 0.354], ["N", 0.5, 0.3333, 0.354], ["N", 0.6667, 0.6667, 0.354], ["N", 0.8333, 1.0, 0.354], ["N", 0.6667, 0.1667, 0.354], ["N", 0.8333, 0.5, 0.354], ["N", 0.0, 0.8333, 0.354], ["N", 1.0, 0.3333, 0.354], ["H", 0.3333, 1.0, 0.3328], ["H", 0.1667, 0.1667, 0.3328], ["H", 0.3333, 0.5, 0.3328], ["H", 0.5, 0.8333, 0.3328], ["H", 0.6667, 0.6667, 0.3328], ["H", 0.6667, 0.1667, 0.3328], ["H", 0.8333, 0.5, 0.3328], ["H", 0.0, 0.8333, 0.3328], ["H", 1.0, 0.3333, 0.3328], ["Ga", 0.0016, 0.4947, 0.9943], ["Ga", 0.1666, 0.8341, 0.0004], ["Ga", 0.0077, 0.0069, 0.0003], ["Ga", 0.173, 0.3369, 0.0013], ["Ga", 0.3385, 0.6765, 0.0013], ["Ga", 0.3393, 0.1732, 0.001], ["Ga", 0.5005, 0.5049, 0.9973], ["Ga", 0.6767, 0.8372, 0.0004], ["Ga", 0.5029, 0.0016, 0.0068], ["Ga", 0.6699, 0.3405, 0.9979], ["Ga", 0.8415, 0.6715, 0.9985], ["Ga", 0.8357, 0.1668, 0.0], ["N", 0.1637, 0.664, 0.0119], ["N", 0.3357, 0.0022, 0.0138], ["N", 0.174, 0.172, 0.0147], ["N", 0.3389, 0.509, 0.0135], ["N", 0.51, 0.8389, 0.0147], ["N", 0.5059, 0.3401, 0.0126], ["N", 0.6699, 0.6675, 0.013], ["N", 0.8387, 0.0046, 0.0139], ["N", 0.6687, 0.1729, 0.0128], ["N", 0.8405, 0.501, 0.0114], ["N", 0.004, 0.8365, 0.0142], ["N", 0.0024, 0.3345, 0.0123], ["Ga", 0.1644, 0.6648, 0.0531], ["Ga", 0.3317, 0.0002, 0.0547], ["Ga", 0.1669, 0.167, 0.0544], ["Ga", 0.335, 0.501, 0.0538], ["Ga", 0.5017, 0.8325, 0.0551], ["Ga", 0.5016, 0.3353, 0.0533], ["Ga", 0.6669, 0.6659, 0.0532], ["Ga", 0.8342, 0.0005, 0.054], ["Ga", 0.6687, 0.1699, 0.0543], ["Ga", 0.8355, 0.5008, 0.0525], ["Ga", 0.9994, 0.8331, 0.0539], ["Ga", 0.0007, 0.3347, 0.0532], ["N", 0.0, 0.5, 0.0673], ["N", 0.1667, 0.8333, 0.0673], ["N", 0.0, 0.0, 0.0673], ["N", 0.1667, 0.3333, 0.0673], ["N", 0.3333, 0.6667, 0.0673], ["N", 0.3333, 0.1667, 0.0673], ["N", 0.5, 0.5, 0.0673], ["N", 0.6667, 0.8333, 0.0673], ["N", 0.5, 0.0, 0.0673], ["N", 0.6667, 0.3333, 0.0673], ["N", 0.8333, 0.6667, 0.0673], ["N", 0.8333, 0.1667, 0.0673], ["Ga", 0.0, 0.5, 0.108], ["Ga", 0.1667, 0.8333, 0.108], ["Ga", 0.0, 0.0, 0.108], ["Ga", 0.1667, 0.3333, 0.108], ["Ga", 0.3333, 0.6667, 0.108], ["Ga", 0.3333, 0.1667, 0.108], ["Ga", 0.5, 0.5, 0.108], ["Ga", 0.6667, 0.8333, 0.108], ["Ga", 0.5, 0.0, 0.108], ["Ga", 0.6667, 0.3333, 0.108], ["Ga", 0.8333, 0.6667, 0.108], ["Ga", 0.8333, 0.1667, 0.108], ["N", 0.1667, 0.6667, 0.1213], ["N", 0.3333, 1.0, 0.1213], ["N", 0.1667, 0.1667, 0.1213], ["N", 0.3333, 0.5, 0.1213], ["N", 0.5, 0.8333, 0.1213], ["N", 0.5, 0.3333, 0.1213], ["N", 0.6667, 0.6667, 0.1213], ["N", 0.8333, 1.0, 0.1213], ["N", 0.6667, 0.1667, 0.1213], ["N", 0.8333, 0.5, 0.1213], ["N", 0.0, 0.8333, 0.1213], ["N", 1.0, 0.3333, 0.1213], ["Ga", 0.1667, 0.6667, 0.162], ["Ga", 0.3333, 1.0, 0.162], ["Ga", 0.1667, 0.1667, 0.162], ["Ga", 0.3333, 0.5, 0.162], ["Ga", 0.5, 0.8333, 0.162], ["Ga", 0.5, 0.3333, 0.162], ["Ga", 0.6667, 0.6667, 0.162], ["Ga", 0.8333, 1.0, 0.162], ["Ga", 0.6667, 0.1667, 0.162], ["Ga", 0.8333, 0.5, 0.162], ["Ga", 0.0, 0.8333, 0.162], ["Ga", 1.0, 0.3333, 0.162], ["N", 0.0, 0.5, 0.1753], ["N", 0.1667, 0.8333, 0.1753], ["N", 0.0, 0.0, 0.1753], ["N", 0.1667, 0.3333, 0.1753], ["N", 0.3333, 0.6667, 0.1753], ["N", 0.3333, 0.1667, 0.1753], ["N", 0.5, 0.5, 0.1753], ["N", 0.6667, 0.8333, 0.1753], ["N", 0.5, 0.0, 0.1753], ["N", 0.6667, 0.3333, 0.1753], ["N", 0.8333, 0.6667, 0.1753], ["N", 0.8333, 0.1667, 0.1753], ["Ga", 0.0, 0.5, 0.216], ["Ga", 0.1667, 0.8333, 0.216], ["Ga", 0.0, 0.0, 0.216], ["Ga", 0.1667, 0.3333, 0.216], ["Ga", 0.3333, 0.6667, 0.216], ["Ga", 0.3333, 0.1667, 0.216], ["Ga", 0.5, 0.5, 0.216], ["Ga", 0.6667, 0.8333, 0.216], ["Ga", 0.5, 0.0, 0.216], ["Ga", 0.6667, 0.3333, 0.216], ["Ga", 0.8333, 0.6667, 0.216], ["Ga", 0.8333, 0.1667, 0.216], ["N", 0.1667, 0.6667, 0.2293], ["N", 0.3333, 1.0, 0.2293], ["N", 0.1667, 0.1667, 0.2293], ["N", 0.3333, 0.5, 0.2293], ["N", 0.5, 0.8333, 0.2293], ["N", 0.5, 0.3333, 0.2293], ["N", 0.6667, 0.6667, 0.2293], ["N", 0.8333, 1.0, 0.2293], ["N", 0.6667, 0.1667, 0.2293], ["N", 0.8333, 0.5, 0.2293], ["N", 0.0, 0.8333, 0.2293], ["N", 1.0, 0.3333, 0.2293], ["H", 0.3333, 1.0, 0.2505], ["H", 0.1667, 0.1667, 0.2505], ["H", 0.3333, 0.5, 0.2505], ["H", 0.5, 0.8333, 0.2505], ["H", 0.6667, 0.6667, 0.2505], ["H", 0.6667, 0.1667, 0.2505], ["H", 0.8333, 0.5, 0.2505], ["H", 0.0, 0.8333, 0.2505], ["H", 1.0, 0.3333, 0.2505], ["Sc", 0.918, 0.1884, 0.7], ["O", 0.9935, 0.0989, 0.7298], ["O", 0.8695, 0.0514, 0.825], ["O", 0.6238, 0.8164, 0.6236], ["O", 0.2942, 0.2702, 0.676], ["O", 0.2124, 0.0774, 0.9126], ["Ga", 0.131, 0.7716, 0.7893], ["Ga", 0.0623, 0.5016, 0.7113], ["O", 0.3289, 0.6446, 0.6221], ["Ga", 0.1748, 0.5137, 0.6439], ["O", 0.5473, 0.157, 0.7474], ["O", 0.281, 0.5851, 0.9231], ["O", 0.99, 0.8097, 0.6701], ["O", 0.4716, 0.0023, 0.6224], ["Sc", 0.0509, 0.3771, 0.7808], ["Ga", 0.8729, 0.847, 0.9472], ["O", 0.6924, 0.3567, 0.6225], ["O", 0.9687, 0.7459, 0.7725], ["O", 0.0611, 0.3752, 0.823], ["O", 0.7415, 0.172, 0.9129], ["Ga", 0.369, 0.1735, 0.6956], ["O", 0.2302, 0.8225, 0.9057], ["Ga", 0.2944, 0.9899, 0.8891], ["Ga", 0.3152, 0.0053, 0.6379], ["Sc", 0.4721, 0.6811, 0.9408], ["O", 0.7999, 0.5004, 0.6695], ["Ga", 0.1756, 0.0088, 0.9497], ["O", 0.5504, 0.2814, 0.6906], ["N", 0.8978, 0.7893, 0.8278], ["O", 0.1078, 0.3534, 0.705], ["O", 0.1214, 0.5171, 0.7477], ["N", 0.0912, 0.5547, 0.6738], ["O", 0.1698, 0.3092, 0.9116], ["Sc", 0.2606, 0.3344, 0.8734], ["O", 0.64, 0.7659, 0.7209], ["O", 0.415, 0.64, 0.769], ["Ga", 0.9262, 0.8726, 0.7935], ["O", 0.3621, 0.1105, 0.7863], ["N", 0.8449, 0.6767, 0.9594], ["Ga", 0.7167, 0.6744, 0.837], ["Ga", 0.6759, 0.5366, 0.9467], ["N", 0.0047, 0.4692, 0.9516], ["Ga", 0.1339, 0.4153, 0.9368], ["N", 0.0168, 0.0112, 0.9617], ["O", 0.5253, 0.8763, 0.673], ["O", 0.8474, 0.3369, 0.721], ["Ga", 0.2717, 0.6647, 0.7644], ["O", 0.7256, 0.3819, 0.8934], ["Ga", 0.451, 0.6504, 0.8439], ["O", 0.4256, 0.3612, 0.897], ["O", 0.6282, 0.7475, 0.8605], ["Ga", 0.9822, 0.8325, 0.6331], ["O", 0.3386, 0.5413, 0.6671], ["Ga", 0.3867, 0.4692, 0.7601], ["N", 0.158, 0.3221, 0.6265], ["Ga", 0.9878, 0.6428, 0.6767], ["O", 0.9984, 0.4721, 0.6213], ["Ga", 0.7323, 0.3422, 0.6924], ["N", 0.4643, 0.0643, 0.8684], ["Ga", 0.327, 0.322, 0.6378], ["O", 0.4878, 0.4073, 0.7793], ["Sc", 0.3303, 0.3154, 0.9371], ["O", 0.3487, 0.2775, 0.8359], ["Ga", 0.0424, 0.0295, 0.8909], ["Sc", 0.747, 0.0089, 0.9322], ["O", 0.7832, 0.2291, 0.6708], ["O", 0.3669, 0.7422, 0.9652], ["O", 0.1992, 0.324, 0.767], ["O", 0.6305, 0.3202, 0.8046], ["Ga", 0.9894, 0.1481, 0.6364], ["O", 0.1832, 0.8534, 0.9621], ["Ga", 0.8337, 0.3212, 0.636], ["Ga", 0.8275, 0.4516, 0.8577], ["O", 0.6744, 0.612, 0.9088], ["O", 0.8289, 0.6691, 0.6208], ["O", 0.3541, 0.739, 0.8345], ["Ga", 0.7188, 0.2232, 0.8133], ["Sc", 0.0628, 0.9824, 0.6957], ["O", 0.1416, 0.6061, 0.7965], ["Ga", 0.3406, 0.021, 0.7518], ["N", 0.2073, 0.885, 0.8203], ["O", 0.9695, 0.0805, 0.673], ["Ga", 0.7325, 0.1847, 0.7459], ["N", 0.7301, 0.038, 0.7252], ["Ga", 0.1644, 0.5667, 0.836], ["O", 0.3366, 0.1683, 0.9625], ["Ga", 0.5962, 0.8889, 0.7056], ["Sc", 0.2274, 0.0892, 0.8175], ["Ga", 0.5226, 0.4061, 0.8211], ["O", 0.2812, 0.5096, 0.8573], ["O", 0.2698, 0.0118, 0.6741], ["O", 0.0096, 0.6459, 0.7158], ["Ga", 0.6784, 0.5166, 0.643], ["O", 0.0178, 0.5997, 0.8519], ["Sc", 0.4196, 0.9422, 0.8324], ["Ga", 0.6069, 0.4549, 0.8861], ["N", 0.7959, 0.2638, 0.8502], ["Ga", 0.7002, 0.7849, 0.8954], ["O", 0.9198, 0.8475, 0.7231], ["O", 0.2025, 0.3475, 0.9641], ["O", 0.8024, 0.1613, 0.9625], ["Ga", 0.9444, 0.2123, 0.8445], ["N", 0.4969, 0.505, 0.9572], ["O", 0.1559, 0.8559, 0.6207], ["O", 0.3287, 0.1653, 0.6211], ["Ga", 0.6117, 0.5933, 0.708], ["O", 0.2753, 0.8348, 0.7606], ["N", 0.8254, 0.1493, 0.6223], ["Ga", 0.7641, 0.0288, 0.7952], ["O", 0.0876, 0.0439, 0.7861], ["N", 0.679, 0.4941, 0.8491], ["O", 0.6228, 0.6162, 0.6698], ["Ga", 0.2875, 0.4141, 0.6947], ["Ga", 0.6496, 0.1858, 0.8813], ["O", 0.6842, 0.3619, 0.958], ["O", 0.0635, 0.1707, 0.8654], ["O", 0.1278, 0.9536, 0.867], ["Ga", 0.146, 0.1467, 0.7525], ["Ga", 0.493, 0.6399, 0.643], ["O", 0.4237, 0.4699, 0.7218], ["Sc", 0.1996, 0.7075, 0.9372], ["O", 0.6899, 0.8468, 0.9617], ["N", 0.8706, 0.9266, 0.9098], ["N", 0.5001, 0.4826, 0.6245], ["Ga", 0.0506, 0.7906, 0.8449], ["O", 0.7887, 0.8965, 0.7756], ["O", 0.5979, 0.0236, 0.8094], ["N", 0.8285, 0.2201, 0.7806], ["O", 0.9874, 0.9906, 0.6195], ["Ga", 0.8931, 0.6787, 0.7367], ["Sc", 0.6282, 0.9877, 0.641], ["O", 0.5367, 0.5875, 0.8192], ["O", 0.5835, 0.8367, 0.9132], ["Ga", 0.5257, 0.2694, 0.7729], ["Ga", 0.8146, 0.3175, 0.942], ["O", 0.7147, 0.5437, 0.7298], ["Ga", 0.813, 0.924, 0.737], ["N", 0.2512, 0.0907, 0.7283]]}, "definitions": "The barrier for holes is the channel's valence edge less the insulator's, and that for electrons is the insulator's conduction edge less the channel's. By our own rule, the glass's valence edge passes over one filled level for every 20 anions, which in oxides usually puts it 0.2 to 0.7 eV under the highest, and with nitrogen can put it further. Its conduction edge passes over up to as many empty levels that are spread over fewer than ten atoms.", "run_times": ["r²SCAN and HSE06 on the channel's crystal (4 atoms): 11 s on 16 vCPUs (Intel Xeon).", "melt, quench and vibrations of the glass with PET-MAD, 6 runs (123 atoms): 2,432 to 2,554 s each on 4 vCPUs (AMD EPYC).", "r²SCAN relaxation of the glass in the DFT code, 6 runs (123 atoms): 121 to 533 s each on 16 vCPUs (AMD EPYC, Intel Xeon).", "levels of the glass in the DFT code, once with HSE06 and twice with dielectric-dependent PBE0, 6 runs (123 atoms): 465 to 998 s each on 16 vCPUs (AMD EPYC, Intel Xeon).", "melt and quench of the insulator on the channel with PET-MAD, 10 runs (306 atoms): 738 to 1,969 s each on 16 vCPUs (AMD EPYC, Intel Xeon).", "r²SCAN relaxation of the stack in the DFT code, 10 runs (396 atoms): 461 to 1,216 s each on 16 vCPUs (AMD EPYC, Intel Xeon)."]}